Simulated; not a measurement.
{"formula": "TaHS", "space_group": "P-3m1", "property": "band gap", "method": {"name": "HSE06, without phonons or spin–orbit coupling, but for the values that name the coupling", "program": "dft", "known_error": "In our tests HSE06 closed several narrow gaps, of up to 0.3 eV, and an optical one of 0.75 eV. A zero can also be false where the real crystal has a lower symmetry."}, "notes": ["The calculation keeps the crystal's symmetry, so it could miss a gap that needs orbitals or charges to order, or atoms to pair."], "caution": "The crystal's structure or ground state is in some doubt; see the notes after the results.", "structure": {"cell": {"a": 3.229, "c": 8.979}, "sites": [["Ta", "2d", "1/3", "2/3", 0.1467], ["H", "2c", 0, 0, 0.1014], ["S", "2d", "1/3", "2/3", 0.6752]], "relaxed_in": "r²SCAN+rVV10", "starting_structure": "a calculated one from the Alexandria database"}, "values": {"band_gap_eV": 0.0, "band_gap_with_spin_orbit_eV": 0.0}, "ground_state": {"method": "r²SCAN+rVV10", "program": "dft", "energy_above_hull_meV_per_atom": 0, "band_gap_eV": 0.0, "band_gap_with_spin_orbit_eV": 0.0, "magnetic_order": "none"}, "notes_on_the_results": {"notes": ["The valence and conduction bands overlap, by at least 0.14 eV.", "When HSE06 is made self-consistent with spin–orbit coupling, any gap is still under 0.05 eV.", "The remaining notes are on the crystal's structure and ground state.", "The ground state's bands, in r²SCAN+rVV10, touch or overlap only slightly, and that functional can close a real gap."]}, "run_times": {"this_property": ["HSE06 single point with band energies (6 atoms, 225 k-points, bands at 5 k-points): 11 s on 16 vCPUs (Intel Xeon).", "HSE06 single point (6 atoms, 225 k-points): 11 s on 16 vCPUs (Intel Xeon).", "HSE06+SOC single point with band energies (6 atoms, 225 k-points, bands at 2 k-points): 80 s on 16 vCPUs (Intel Xeon).", "Together these used 27 vCPU-minutes."]}}